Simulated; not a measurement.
{"formula": "CsPaP2", "space_group": "R-3m", "property": "relaxed structure and formation energy", "method": {"name": "r²SCAN+rVV10", "program": "dft", "known_error": "On compounds of Pa to Cm in our tests, with or without rVV10, it missed over 50 measured formation enthalpies by 0.07 to 0.08 eV per atom and 147 volumes by 2.2% on average. Its competing phases and elements may have used any of our builds. Put on one zero, their energies agreed within 0.13 meV per atom in nine of ten, but about one magnetic run in fifty ended in another state."}, "notes": ["A learned potential took the relaxation's first steps, and DFT finished it. No distortion of lower symmetry was looked for, except any that an order of spins or orbitals brings, so the crystal may be unstable against one.", "The values with spin–orbit coupling rest on a further run, with no atom moved. All the others leave it out. With Pa to Cm we haven't tested the coupling's effect on the formation energy against measurement, and it can differ much between functionals and between programs.", "The hull is built from a list of measured and predicted phases of these elements, in the same method. Most of those were relaxed by a learned potential and then loosely by DFT, which in a few left the potential's cell as it was.", "In our tests the cohesive energies of Th to Cm missed by up to 1 eV per atom.", "Our list of phases has no other structure of this formula, so none was compared.", "Few compounds of Pa have been made, so a missing competing phase is likelier than usual.", "Protactinium has no stable isotope, so this crystal is radioactive.", "The gap in r²SCAN+rVV10 is typically 20 to 30% too narrow, by our tests.", "With spin–orbit coupling a gap in r²SCAN+rVV10 is usually too narrow, so it needn't be nearer the real one than the gap without."], "values": {"formation_energy_eV_per_atom": -1.025, "energy_above_hull_meV_per_atom": 0, "cohesive_energy_eV_per_atom": 4.71, "band_gap_eV": 1.45, "gap_is_direct": false, "least_direct_gap_eV": 1.48, "density_g_per_cm3": 5.78, "volume_Å3_per_atom": 30.57, "magnetic_order": "none", "formation_energy_with_spin_orbit_eV_per_atom": -1.042, "band_gap_with_spin_orbit_eV": 1.34, "least_direct_gap_with_spin_orbit_eV": 1.39, "dimensions_of_bonding": 3, "is_polar": false, "nearest_neighbours_Å": {"Pa–P": 2.77, "Cs–P": 3.62}, "neighbours": {"Cs": "6 P at 3.62 Å", "Pa": "6 P at 2.77 Å [PaP₆ octahedron, angles 82 to 98°]", "P": "3 Pa at 2.77 Å and 3 Cs at 3.62 Å"}, "lowest_mixture_of_other_formulas": [{"formula": "Cs5P4", "space_group": "C2/m", "share_of_atoms": 0.45, "formation_energy_eV_per_atom": -0.573, "structure_is_from": "Alexandria"}, {"formula": "Pa3P4", "space_group": "I-43d", "share_of_atoms": 0.35, "formation_energy_eV_per_atom": -1.364, "structure_is_from": "the Materials Project"}, {"formula": "PaP", "space_group": "Fm-3m", "share_of_atoms": 0.2, "formation_energy_eV_per_atom": -1.448, "structure_is_by_analogy": true}], "energy_above_that_mixture_meV_per_atom": 0}, "structure": {"cell": {"a": 4.17, "c": 24.366}, "sites": [["Cs", "3a", 0, 0, 0], ["Pa", "3b", 0, 0, 0.5], ["P", "6c", 0, 0, 0.2226]], "relaxed_in": "r²SCAN+rVV10", "before_relaxation": {"source": "a calculated one from the Alexandria database", "space_group": "R-3m", "cell": {"a": 4.209, "c": 24.413}, "sites": [["Cs", "3a", 0, 0, 0], ["Pa", "3b", 0, 0, 0.5], ["P", "6c", 0, 0, 0.2215]]}}, "notes_on_the_results": {"notes": ["Through its 6 P, Pa shares edges with 6 Pa. That count leaves out Cs.", "The formation energy is relative to bcc Cs, tetragonal Pa and black P (measured enthalpies usually start from red P or else from white P, which lies higher).", "No moments survive from a start with parallel spins.", "The band gap is indirect, from a point near k = (0.22, 0.13, 1.16) to a point near k = (0.17, 0, 1.42). At their nearest, the two edges' k-points lie 0.29 Å⁻¹ apart. The least direct gap lies at a point near k = (0.29, 0, 1.03). Here k is in the reciprocal axes of the conventional cell."]}, "run_times": {"relaxation_and_ground_state": ["The learned potential PET-MAD, first guess at the structure, which DFT may not use (4 atoms): 12 s on 4 vCPUs (Intel Xeon).", "r²SCAN+rVV10 single point, 3 runs (4 atoms): from 6 s (100 k-points, spin-polarised) to 10 s (50 k-points) on 4 vCPUs (Intel Xeon), summing to 24 s.", "r²SCAN+rVV10 relaxation (4 atoms, 100 k-points, 6 steps): 7 s on 4 vCPUs (Intel Xeon).", "r²SCAN+rVV10 single point with band energies, 4 runs (4 atoms, 100 k-points): from 5 s (bands at 54 k-points) to 14 s (bands at 49 k-points) on 4 vCPUs (Intel Xeon), summing to 36 s.", "r²SCAN+rVV10+SOC single point with band energies (4 atoms, 50 k-points, bands at 12 k-points): 16 s on 4 vCPUs (Intel Xeon).", "r²SCAN+rVV10+SOC single point with band energies (4 atoms, 50 k-points, with a search for the band edges over many further k-points): 7 s on 16 vCPUs (Intel Xeon).", "Together these used 8.2 vCPU-minutes."]}}